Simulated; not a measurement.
{"formula": "Eu2SiSe4", "space_group": "P2_1/m", "property": "electric field gradients and quadrupole couplings", "method": {"name": "r²SCAN+rVV10", "program": "dft", "known_error": "In our tests on 74 crystals, none a known magnet or with a U, 83 quadrupole couplings lay typically 10% from the measured ones, but small ones can be far off, and in four salts with nearly degenerate d orbitals Fe's Mössbauer splittings were mostly 1.6 to 3 times too large."}, "notes": ["The gradients are for atoms at rest. Vzz is the tensor's principal value of largest size. A coupling is the size of eQVzz/h, for the isotope's tabulated quadrupole moment Q (Stone, IAEA, INDC(NDS)-0833, 2021). A site's number counts its element's sites in the structure's order.", "Spin–orbit coupling is left out, which can move the gradients at and beside Eu. In our tests it moved some heavy elements' by next to nothing, and Bi's in Bi₂Se₃ by over half.", "We haven't compared a gradient at Eu with measurement, so the known error doesn't cover it.", "The gradients are those of the magnetic state, whose order, uneven filling of the orbitals or slight distortion can give a site a gradient or an asymmetry that the structure's symmetry forbids. Where it makes a site's atoms differ, the largest is given. An NQR line leaves out the hyperfine field of that order, which would split it.", "The remaining notes are on the crystal's structure and ground state.", "r²SCAN can make the volume of a compound of divalent Eu 5% too small.", "r²SCAN puts europium's filled 4f states too high, so the real gap may be much wider than r²SCAN's.", "r²SCAN+rVV10 can choose the wrong magnetic order, or give one to a crystal that really has none."], "caution": "The crystal's structure or ground state is in some doubt; see the notes after the results.", "structure": {"cell": {"a": 6.822, "b": 6.859, "c": 8.308, "beta": 107.9}, "sites": [["Eu", "2e", 0.2262, 0.25, 0.0553], ["Eu", "2e", 0.2614, 0.25, 0.5662], ["Si", "2e", 0.7759, 0.25, 0.1984], ["Se", "2e", 0.5867, 0.25, 0.3806], ["Se", "2e", 0.6006, 0.25, 0.9188], ["Se", "4f", 0.0022, 0.0046, 0.7414]], "relaxed_in": "r²SCAN+rVV10", "starting_structure": "a calculated one from the Open Quantum Materials Database"}, "values": {"sites": {"Eu1": {"Vzz_1e21_V_per_m2": -8.22, "asymmetry": 0.67, "Vzz_axis": "at 32° to its shortest bond (to Se)", "isotope": "151Eu", "quadrupole_coupling_size_MHz": 179, "highest_NQR_line_MHz": 50.1}, "Eu2": {"Vzz_1e21_V_per_m2": -5.42, "asymmetry": 0.39, "Vzz_axis": "at 32° to its shortest bond (to Se)", "isotope": "151Eu", "quadrupole_coupling_size_MHz": 118, "highest_NQR_line_MHz": 34.5}, "Si": {"Vzz_1e21_V_per_m2": 0.42, "asymmetry": 0.06}, "Se1": {"Vzz_1e21_V_per_m2": 25.0, "asymmetry": 0.22}, "Se2": {"Vzz_1e21_V_per_m2": 25.8, "asymmetry": 0.05}, "Se3": {"Vzz_1e21_V_per_m2": 22.7, "asymmetry": 0.03}}}, "ground_state": {"method": "r²SCAN+rVV10", "program": "dft", "energy_above_hull_meV_per_atom": 60, "magnetic_order": "ferromagnetic", "kind_of_order_is_decided_in_this_method": false}, "notes_on_the_results": {"notes": ["The remaining notes are on the crystal's structure and ground state.", "Learned potentials relaxed some other structures of this formula and put them higher, and DFT didn't calculate them, so one may still be lower.", "The magnetic order is undecided, since the lowest states are too close to rank with confidence.", "The gap depends on the order: in r²SCAN+rVV10 and on the same k-points, another state, with opposed spins and no net moment, has a gap that is 0.18 eV wider."]}, "run_times": {"this_property": ["r²SCAN+rVV10 single point with electric field gradients (14 atoms, 120 k-points, spin-polarised): 50 s on 16 vCPUs (AMD EPYC)."]}}